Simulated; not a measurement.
{"formula": "Ag2HgTcF8", "space_group": "P2/m", "property": "Bader charges", "method": {"name": "r²SCAN, with Bader's analysis of the density", "program": "our DFT code", "known_error": "In our tests on over 100 crystals, our DFT code's and VASP's mean charges of an element differed by 0.01 e in the median, and by about 0.3 e at most, in perchlorates, where our DFT code's match a calculation with all the electrons."}, "notes": ["A Bader charge is not an oxidation state: in a salt it's usually smaller, and in an alloy it also counts how the atoms share the space.", "Our own script averages the atoms' charges, and gives any maximum of the density on a bond between two like atoms of a non-metal or metalloid to those atoms.", "The values leave out spin–orbit coupling.", "The remaining notes are on the crystal's structure and ground state.", "r²SCAN can choose the wrong magnetic order, or give one to a crystal that really has none."], "caution": "The crystal's structure or ground state is in some doubt; see the notes after the results.", "structure": {"cell": {"a": 4.881, "b": 7.409, "c": 5.27, "beta": 93.38}, "sites": [["Ag", "2i", 0, 0.2572, 0], ["Hg", "1g", 0.5, 0, 0.5], ["Tc", "1h", 0.5, 0.5, 0.5], ["F", "2m", 0.171, 0, 0.2454], ["F", "2n", 0.1677, 0.5, 0.2791], ["F", "4o", 0.3631, 0.3064, 0.7092]], "relaxed_in": "r²SCAN", "starting_structure": "a calculated one from the Alexandria database"}, "values": {"mean_charges_e": {"Ag": 0.85, "Hg": 1.29, "Tc": 2.41, "F": -0.67}, "mean_basin_volumes_Å3": {"Ag": 19.9, "Hg": 21.8, "Tc": 10.5, "F": 14.6}}, "ground_state": {"method": "r²SCAN", "program": "our DFT code", "energy_above_hull_meV_per_atom": 15, "magnetic_order": "antiferromagnetic"}, "notes_on_the_results": {"notes": ["The remaining notes are on the crystal's structure and ground state.", "Without a U, the gap in r²SCAN of a compound with moments on an open d shell can be several times too narrow."]}, "run_times": {"this_property": ["Our DFT code, r²SCAN single point with Bader charges (24 atoms, 112 k-points, spin-polarised): 16 s on 16 vCPUs (AMD EPYC)."]}}